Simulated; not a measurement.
{"formula": "Ni4TiGeO8", "space_group": "F-43m", "property": "relaxed structure and formation energy", "method": {"name": "r²SCAN+U (U = 2.4 eV on Ni and 1.4 eV on Ti)", "program": "dft", "known_error": "On oxides and halides with a U in our tests, it missed measured formation enthalpies by 0.03 eV per atom and volumes by 1% on average. Its competing phases and elements may have used any of our builds. Put on one zero, their energies agreed within 0.13 meV per atom in nine of ten, but about one magnetic run in fifty ended in another state."}, "notes": ["A learned potential took the relaxation's first steps, and DFT finished it. No distortion of lower symmetry was looked for, except any that an order of spins or orbitals brings, so the crystal may be unstable against one.", "The hull is built from a list of measured and predicted phases of these elements, in the same method. Most of those were relaxed by a learned potential and then loosely by DFT, which in a few left the potential's cell as it was.", "The energies of the metals with a U, and of O₂, F₂ and Cl₂, each have a shift that is fitted to measured formation enthalpies.", "A label such as O1 counts that element's sites, in the structure's order.", "The formation energy is relative to Ni's fitted energy, Ti's fitted energy, diamond Ge and O₂'s fitted energy.", "Our list of phases has no other structure of this formula, so none was compared.", "The relaxed crystal is itself among the listed phases, one from the Materials Project.", "Its gap is called direct or indirect in the zone of the magnetic cell, which is twice as large as the crystal's primitive cell and folds its bands.", "In our tests on oxides of divalent Mn or Ni, the gap in r²SCAN with a U was mostly too narrow, by up to 1.8 eV.", "r²SCAN+U can choose the wrong magnetic order, or give one to a crystal that really has none."], "structure": {"cell": {"a": 8.298}, "sites": [["Ni", "16e", 0.6256, 0.6256, 0.6256], ["Ti", "4a", 0, 0, 0], ["Ge", "4c", 0.25, 0.25, 0.25], ["O", "16e", 0.3744, 0.3744, 0.3744], ["O", "16e", 0.8723, 0.8723, 0.8723]], "relaxed_in": "r²SCAN+U (U = 2.4 eV on Ni and 1.4 eV on Ti)", "before_relaxation": {"source": "a calculated one from the Materials Project", "space_group": "F-43m", "cell": {"a": 8.366}, "sites": [["Ni", "16e", 0.6258, 0.6258, 0.6258], ["Ti", "4a", 0, 0, 0], ["Ge", "4c", 0.25, 0.25, 0.25], ["O", "16e", 0.3749, 0.3749, 0.3749], ["O", "16e", 0.8726, 0.8726, 0.8726]]}}, "values": {"formation_energy_eV_per_atom": -1.855, "energy_above_hull_meV_per_atom": 2, "band_gap_eV": 3.13, "gap_is_direct": true, "least_direct_gap_eV": 3.13, "density_g_per_cm3": 5.62, "volume_Å3_per_atom": 10.2, "magnetic_order": "antiferromagnetic", "kind_of_order_is_decided_in_this_method": true, "net_moment_μB_per_formula_unit": 0.0, "dimensions_of_bonding": 3, "is_polar": false, "nearest_neighbours_Å": {"Ge–O": 1.79, "Ti–O": 1.83, "Ni–O": 2.05}, "neighbours": {"Ni": "6 O (3 at 2.05 and 3 at 2.08 Å) [NiO₆ octahedron]", "Ti": "4 O at 1.83 Å [TiO₄ tetrahedron]", "Ge": "4 O at 1.79 Å [GeO₄ tetrahedron]", "O1": "1 Ge at 1.79 Å and 3 Ni at 2.08 Å", "O2": "1 Ti at 1.83 Å and 3 Ni at 2.05 Å"}, "shortest_distances_of_other_pairs_Å": {"Ni–Ni": 2.92, "Ni–Ti": 3.44, "Ni–Ge": 3.44, "Ti–Ge": 3.59}, "lowest_mixture_of_other_formulas": [{"formula": "Ni2GeO4", "space_group": "Fd-3m", "share_of_atoms": 0.5, "formation_energy_eV_per_atom": -1.587, "structure_is_from": "the Materials Project"}, {"formula": "NiTiO3", "space_group": "R-3", "share_of_atoms": 0.357, "formation_energy_eV_per_atom": -2.482, "structure_is_from": "the Materials Project"}, {"formula": "NiO", "space_group": "Fm-3m", "share_of_atoms": 0.143, "formation_energy_eV_per_atom": -1.234, "structure_is_from": "the Materials Project"}], "energy_above_that_mixture_meV_per_atom": 2}, "notes_on_the_results": {"notes": ["Through its 6 O, Ni shares edges with 6 Ni, and corners with 3 Ti and 3 Ge. Through its 4 O, Ti shares corners with 12 Ni. Through its 4 O, Ge shares corners with 12 Ni.", "Occupations of the d shells' natural orbitals, out of 1 for each spin, with U = 2.4 eV on Ni and 1.4 eV on Ti: Ni, majority 1.00 × 3, 0.99 × 2 and minority 1.00 × 2, 0.99, 0.14 × 2; Ti, 0.25 × 3, 0.18 × 2 in both spins."]}, "run_times": {"relaxation_and_ground_state": ["The learned potential PET-OMat, first guess at the structure, which DFT may not use (14 atoms): 8 s on 4 vCPUs (Intel Xeon).", "r²SCAN+U single point, 12 runs: from 7 s (14 atoms, 4×4×4 k-mesh, light settings) to 31 s (28 atoms, 32 k-points, spin-polarised, light settings) on 4 vCPUs (AMD EPYC), summing to 3.6 min.", "r²SCAN+U single point (28 atoms, 216 k-points, spin-polarised): 24 s on 16 vCPUs (AMD EPYC).", "r²SCAN+U relaxation (14 atoms, 4×4×4 k-mesh, spin-polarised, 5 steps): 17 s on 4 vCPUs (AMD EPYC).", "r²SCAN+U single point with band energies, 2 runs (28 atoms, 216 k-points, spin-polarised): 37 s (bands at 31 k-points) and 60 s (bands at 64 k-points) on 16 vCPUs (AMD EPYC).", "Together these used 48 vCPU-minutes."]}}